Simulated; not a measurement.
{"step": "Ru(tmm)(CO)3* → Ru(tmm)(CO)2* + CO*", "abbreviations": {"tmm": "trimethylenemethane, C4H6"}, "face": "RuAl(110)", "about": "Part of a network of reactions for the thermal atomic layer deposition of RuAl on itself. The slab was cut from the crystal at rev-vdW-DF2's lattice (a = 2.993 Å), and is 6.3 Å thick, with its lowest 50% of atoms held and Al and Ru outermost. In rev-vdW-DF2 its surface energy is 42% above that of the lowest face that was tried, (100), at chemical potentials midway between those of the film's equilibria with its two neighbouring solids. In rev-vdW-DF2's tests of this slab with Cl, CO and an adatom, a finer k-mesh than the energies' moved an energy of adsorption by up to 0.007 eV (0.4%), a wider cell (where the site was the same) by 0.01 eV (0.6%), and more held layers by 0.05 eV (2.7%), where the percentages are of those energies' mean size. The clean slab has no moment in rev-vdW-DF2, but r²SCAN+rVV10 has a magnetic state that is 1 meV an atom lower, which isn't used.", "method": "Plane-wave PAW DFT in our DFT code. rev-vdW-DF2 made the structures and vibrations, from starts that learned potentials proposed, and r²SCAN+rVV10, optB88-vdW and RPBE are single points on those structures. optB88-vdW is close kin to rev-vdW-DF2, so their agreement shows little, and RPBE has no dispersion, so it binds large fragments too weakly. A star marks what is adsorbed. Each fragment is alone in its cell on a clean face, where a film that grows is crowded and rough. Energies are electronic, with no zero-point energy unless they say so. The slab is Al56Ru56, with its lowest 56 atoms held, in a cell of 1.77 nm² by 25 Å, with a dipole correction. Its k-mesh is 2×2 shifted for structures and 3×3 shifted for energies, which are extrapolated from a Gaussian smearing of 0.2 eV. Each energy had a search for lower electronic states. rev-vdW-DF2's also tested for a magnet, and the other methods have spin only where it found one. Wavenumbers are with the slab held still, so by the reduced mass the stretch of a bond to one of its atoms is too low, by up to about half where that atom is much the lighter. Reactants and products are each at their lowest found, and apart, from runs that aren't among those timed here. For a metal complex that any cycle doses, a whole silane, H2, O2, O3 and N2O, that is only among the forms in which it lands from the gas. Free molecules and solids were relaxed in rev-vdW-DF2 too, in cells and meshes of their own, and each method has one cutoff for them and the slab. Atoms count as bonded within 1.22 times the sum of their covalent radii plus 0.1 Å, and hollows of different stacking aren't told apart.", "search": "The learned potential PET-MAD began 18 scans and 40 guesses with the bonds half made, and refined the lowest, which it also tried at 24 other places. Another learned potential climbed from 32 copies of the lowest tops. DFT tried 2 of the lowest paths, and a lower one may exist. Moves between sites and conformers are taken to be faster than the step. One calculator jumped between all these structures, which is the likely cause of any warning on its trajectory's energy.", "known_errors": ["Against 15 barriers of small molecules on Ru, Rh, Ir and NiAl, derived from measurements (three are those of functionals that match molecular beams, one of them RPBE), the mean absolute error was 0.41 eV (46% of the mean size) in rev-vdW-DF2, 0.50 (55%) in r²SCAN+rVV10, 0.35 (39%) in optB88-vdW and 0.16 (18%) in RPBE. On average rev-vdW-DF2 put the 7 from the gas 0.56 eV (77%) too low, the 5 splittings on the surface 0.29 eV (31%) too low and the 3 recombinations 0.28 eV (22%) too high. In rev-vdW-DF2, 29 differences between them of over 0.2 eV (0.87 on average) were 58% off, and 86% had the right sign. So rev-vdW-DF2 missed our pass mark (0.2 eV and 25%, with differences under 50% off and 85% right in sign). RPBE met it. Trends between faces are barely tested. No measured case had a halogen, a precursor or a large ligand, or was on Mo or a silicide.", "In all 26 whole reactions that were checked against tabulated enthalpies (of metal halides, carbonyls and RuO₄), all four methods put the way from the gaseous precursor to the film too far uphill, by a mean 1.6 to 1.9 eV a molecule (47% to 57% of the mean size). Their spread doesn't show this error, and how it's shared among the steps is unknown.", "A random 162 steps were searched again on PET-MAD alone, about three times as hard and from another seed. In rev-vdW-DF2 its top was over 0.1 eV lower (about 14% of a typical barrier) in 24, and that much higher in 11. Only 10 of the lower ones were converged saddles that lead to the products, and those were at most 0.5 eV lower.", "As a test of the program alone, VASP made r²SCAN+rVV10 single points on the same structures for 1099 steps of smaller fragments without spin. Its barriers differed from our DFT code's by a mean 0.004 eV (0.6% of their mean size), and by at most 0.03."], "outcome": "The top is a saddle that was converged on DFT's forces, with a negative curvature along its mode. DFT relaxations from its two sides gave the structures before and after it. Those could stop at 0.05 eV/Å, so either may be a shelf and no true minimum. The Ru–C distance is already 2.83 Å in the minimum before this saddle, which is past what counts as a bond. ", "reaction_energy_eV": {"rev-vdW-DF2": -1.35, "r²SCAN+rVV10": -1.64, "optB88-vdW": -1.25, "RPBE": -1.25, "range": "0.39 eV, 28% of their mean size (0.39 eV without RPBE)", "signs": "agree"}, "in_rev-vdW-DF2": {"apart": {"Ru(tmm)(CO)3*": "Ru to 2 Al and 2 Ru; C to 1 Ru; C to 1 Al and 2 Ru (×2); O to 1 Ru (×2)", "Ru(tmm)(CO)2*": "Ru to 2 Al and 2 Ru; C to 1 Ru; C to 1 Al and 2 Ru (×3); C to 1 Al and 1 Ru; O to 1 Ru (×2)", "CO*": "C to 1 Ru"}, "along_the_path": {"before": {"eV_against_the_top_on_the_structures_mesh": -0.02, "parting_Ru1–C16_Å": 2.83, "bonded": "Ru to 1 Al and 2 Ru; C to 1 Al and 2 Ru; H to 1 Ru (×2); C to 1 Ru (×2); O to 1 Ru"}, "top": {"eV_against_the_top_on_the_structures_mesh": 0.0, "parting_Ru1–C16_Å": 3.14, "bonded": "Ru to 1 Al and 2 Ru; C to 1 Al and 2 Ru; H to 1 Ru (×2); C to 1 Ru; O to 1 Ru; C to 2 Ru"}, "after": {"eV_against_the_top_on_the_structures_mesh": 0.0, "parting_Ru1–C16_Å": 3.28, "bonded": "Ru to 1 Al and 2 Ru; C to 1 Al and 2 Ru; H to 1 Ru (×2); C to 1 Ru; O to 1 Ru; C to 2 Ru"}}, "at_the_top": {"bonds_to_the_slab_Å": {"Ru1–Ru(s)": [2.59, 2.89], "Ru1–Al(s)": [2.76], "C6–Ru(s)": [2.31, 2.32], "C6–Al(s)": [2.37], "H7–Ru(s)": [1.99], "H8–Ru(s)": [2.0], "C12–Ru(s)": [1.98], "O13–Ru(s)": [2.36], "C16–Ru(s)": [1.89, 2.5]}, "own_bonds_Å": {"Ru1–C2": 2.19, "Ru1–C5": 2.19, "C2–C5": 1.44, "C5–C6": 1.5, "C6–H7": 1.15, "C6–H8": 1.15, "Ru1–C9": 2.29, "C5–C9": 1.42, "Ru1–C12": 2.01, "C12–O13": 1.23, "Ru1–C14": 1.87, "C14–O15": 1.16, "C16–O17": 1.18}, "bader_charge_e": -1.27, "bader_charges_e": {"Ru1": 0.49, "C2": -0.1, "C5": -0.07, "C6": -0.46, "C9": -0.12, "C12": 0.56, "O13": -1.12, "C14": 0.91, "O15": -1.11, "C16": 0.66, "O17": -1.12}, "work_function_eV": {"clean": 4.91, "with_it": 4.98}, "d_band_centre_of_the_bonded_atoms_when_clean_eV": -0.83, "largest_move_of_a_slab_atom_Å": 0.2, "wavenumbers_cm-1": "19i 50 58 73 86 104 118 151 156 200 207 245 253 277 324 378 384 418 423 425 434 436 460 484 497 524 568 602 770 802 813 908 948 968 993 1095 1145 1170 1299 1338 1442 1453 1541 1814 1956 2434 2454 3019 3042 3108 3130", "structure_Å": "Ru1 0.00 0.00 2.25; C2 1.69 -0.79 3.40; H3 2.68 -0.57 3.00; H4 1.56 -0.56 4.45; C5 0.96 -1.89 2.83; C6 1.53 -2.77 1.77; H7 2.66 -2.82 1.96; H8 1.17 -3.84 1.98; C9 -0.38 -2.01 3.30; H10 -1.03 -2.75 2.82; H11 -0.61 -1.78 4.34; C12 1.31 1.45 1.80; O13 2.23 2.15 2.22; C14 -0.80 0.74 3.77; O15 -1.31 1.23 4.69; C16 -2.87 -1.14 1.69; O17 -3.45 -1.45 2.67; Al(s) 0.59 -1.49 0.00; Ru(s) 0.57 1.13 0.00; Ru(s) -1.90 -0.62 0.16; Ru(s) 0.64 -4.05 0.07; Ru(s) 3.04 -2.38 0.06; Ru(s) 3.01 2.83 0.09; Ru(s) -4.29 -2.34 0.01"}}, "notes": ["Whatever has over nine atoms other than H is in a wider cell than the rest. Each energy is taken against its own cell's clean slab.", "In rev-vdW-DF2, r²SCAN+rVV10, optB88-vdW, RPBE the top lies below the reactants or the products, so the barrier is at least the rise to the higher of those."], "doubts": ["Some of these results are doubtful; see the notes after them."], "notes_on_the_results": {"doubts": ["Ru(tmm)(CO)3* has a pose 0.35 eV lower in rev-vdW-DF2 that counts as broken, though its Ru–C distance is only 2.81 Å, so its energy depends on where a bond is taken to end."]}, "run_times": ["a search for a fragment's poses with the learned potential PET-MAD (129 atoms): 1,733 s on 16 vCPUs (AMD EPYC).", "a search for a step's saddles with the learned potential PET-MAD (129 atoms): 1,514 s on 16 vCPUs (Intel Xeon).", "rev-vdW-DF2 search for a saddle and its ends in our DFT code, with the learned potential PET-MAD choosing the steps, 5 runs (129 atoms): 498 to 1,249 s each on 16 vCPUs (AMD EPYC, Intel Xeon).", "rev-vdW-DF2 relaxation of a slab in our DFT code (112 atoms): 59 s on 16 vCPUs (Intel Xeon).", "rev-vdW-DF2 single point on a slab in our DFT code, with a search for lower electronic states, 3 runs (112 to 129 atoms): 43 to 1,780 s each on 16 vCPUs (AMD EPYC, Intel Xeon).", "r²SCAN+rVV10 single point on a slab in our DFT code, with a search for lower electronic states, 2 runs (112 to 129 atoms): 177 to 537 s each on 16 vCPUs (AMD EPYC, Intel Xeon).", "optB88-vdW single point on a slab in our DFT code, with a search for lower electronic states, 2 runs (112 to 129 atoms): 124 to 302 s each on 16 vCPUs (AMD EPYC, Intel Xeon).", "RPBE single point on a slab in our DFT code, with a search for lower electronic states, 2 runs (112 to 129 atoms): 69 to 127 s each on 16 vCPUs (AMD EPYC, Intel Xeon).", "searches for saddles and their ends with a learned potential, and not DFT (129 atoms): 25 s on one shared H100.", "rev-vdW-DF2 force constants of an adsorbate by finite differences in our DFT code, 3 runs (129 atoms): 756 to 1,014 s each on 16 vCPUs (AMD EPYC)."]}